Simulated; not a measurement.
{"property": "binding of a point defect to a dislocation", "host": "BAs", "host_structure": "zinc-blende", "dislocation": "30° Shockley partial", "burgers_vector": "1/6⟨112⟩, 1.95 Å long", "line": "⟨110⟩", "glide_plane": "{111}", "core": "As core", "form": "glide set, with its core atoms paired along the line", "defect": "C in place of B", "series": ["Substitutes for B, and its vacancy, at the 30° Shockley partial (As core) in BAs, by defect", "C in place of B at the dislocations of BAs, by dislocation"], "definition": "The defect's energy in the perfect crystal less that at its best place found at the core, each over the same cell without it, so that a positive value means attraction. The defect is defined by the atoms added and removed, and may take any shape. The main value has the Fermi level at the middle of each method's own gap, and on each side the charge that HSE06 makes stable there, among those found. The cores' own bands keep their filling.", "cell": "A periodic cell of 576 atoms, 13.5 Å long along the line, has two straight dislocations of opposite sign, joined by a ribbon of intrinsic stacking fault. Each lies 16 Å from the nearest other, and the cell was strained to cancel its mean stress, except along the line. The two cores are chemically unlike, and can carry opposite charges, which shifts each one's electrostatic potential. One dislocation takes the defect.", "method": "Plane-wave PAW DFT in our DFT code, at 0 K, with no vibrations or spin–orbit coupling. Every run has a cutoff of 330 eV (the middle of its fade, and below the program's default for many elements), with our DFT code's larger frozen core for As, and Gaussian smearing of 0.01 eV. r²SCAN relaxed the structures, at its own lattice. The values in HSE06 and a dielectric-dependent r²SCAN hybrid (10.7% exact exchange, which is 1/ε∞ in r²SCAN) are single points on those. Each supercell's energy follows our DFT code's search for lower electronic states, magnetic ones included. The reference is a perfect supercell of 576 atoms with the same length along the line. Forces are under 0.02 eV/Å, at the k-point (¼, ¼, ¼). Charged cells have Kumagai and Oba's correction, with r²SCAN's static permittivity (a mean of 9.4), and the two cells are aligned by the potential at the atoms farthest from the cores. A charge counts only where our own test finds its carriers bound to the defect, and not spread through the cell or along a core. A carrier that only a hybrid's own relaxation would trap is missed.", "search": "At the core the learned potential PET-MAD made 68 relaxations, from unlike sites and from random leaps. At each charge of the main search another learned potential relaxed 47 starts. DFT relaxed 27 structures: the lowest of those and some sites picked for their strain or bonding, and at other charges its own lowest and some with a bond opened. The perfect crystal was searched likewise, with 6 in DFT.", "known_errors": "This kind of calculation missed its small check against measurements. In Si, r²SCAN binds neutral O 44% and neutral B 90% more strongly than measured, and neutral Au 53% more weakly, though measurements average over sites. A weaker check of sites, mostly against images of nitride alloys, passed with 9 of 10: in eight cases in GaN, AlN and diamond (four from one experiment) r²SCAN puts the solute on the observed side of the core, as its size alone would, and in GaN it picks the dislocation that gathers more Al, but not the one that gathers more Mg. Binding energies in other hosts, and the charge levels, are unchecked. In 15 repeats, a cell with 1.8 times the atoms changed r²SCAN's binding by 0.025 eV (3%) on average, and by up to 0.08 eV (20%) for a charged dopant in GaAs. In 5, a longer line changed it by 0.016 eV (1%) on average. In 29 random cases, two searches from different seeds, one twice as wide and neither with exchanges of atoms, gave main values within 0.05 eV in 25. For a vacancy and an interstitial in SiC they differed by 0.6 and 0.7 eV (19 and 66%). In 6 cases the energy at some charge differed by over 0.1 eV, so the other charges and the levels are less sure. On 67 bindings in 14 semiconductors, r²SCAN in VASP differed by 0.024 eV (2%) on average, and at most by 0.18 eV (43%), for Cu in InP. That leaves out five in which VASP ended in another spin state, and those in which it gave no value. In 58 tests of r²SCAN, PBEsol and RPBE on small cells, these settings gave forces within 0.5% of those at 600 eV with the default cores.", "doubts": ["A charged defect's binding here includes the electrostatic potential of a charged line, which depends on the distance to the other core, and in a real crystal on its screening.", "Some of these results are doubtful; see the notes after them."], "charge": {"at_the_core": -1, "in_the_perfect_crystal": 1}, "binding_energy_eV": {"r²SCAN": 0.49, "HSE06": 0.3, "dielectric-dependent r²SCAN hybrid": 0.45}, "agreement": "All find attraction. They span 0.19 eV, or 46% of their mean size.", "by_charge": {"+1": {"r²SCAN at the core": "4 As at 1.99–2.06 Å, 0.0 μB", "r²SCAN in the perfect crystal": "4 As at 2.05 Å, 0.0 μB", "binding_eV": {"r²SCAN": 0.07, "HSE06": 0.07}}, "0": {"r²SCAN at the core": "4 As at 1.98–2.07 Å, 1.0 μB", "r²SCAN in the perfect crystal": "4 As at 2.07 Å, 1.0 μB", "binding_eV": {"r²SCAN": 0.68}}, "−1": {"r²SCAN at the core": "4 As at 2.00–2.07 Å, 0.0 μB", "r²SCAN in the perfect crystal": "4 As at 2.08 Å, 0.0 μB, and metastable, as freeing carriers to a band gains 0.06 eV"}, "−2": {"r²SCAN at the core": "4 As at 1.99–2.14 Å, 1.0 μB, but not stable while the clean core is neutral, so the core itself may hold these carriers", "r²SCAN in the perfect crystal": "not calculated"}, "−3": {"r²SCAN at the core": "4 As at 1.99–2.17 Å, 0.0 μB, but not stable while the clean core is neutral, so the core itself may hold these carriers", "r²SCAN in the perfect crystal": "leaves electrons in a band"}}, "charge_levels": {"about": "Transitions between the charges that count, in eV above the perfect crystal's valence edge, so with no shallow, hydrogen-like ones. HSE06 has only the charges that r²SCAN makes stable, or nearly so, in or near its gap, at the core or in the crystal. The core's are given only within the window in which the clean core stays neutral, as judged by the clean array's bands and by opening a bond to trap two carriers.", "r²SCAN": {"crystal's_gap": 1.4, "in_the_perfect_crystal": {"+1/0": 1.22}, "window": [0.11, 0.7], "at_the_core": {"+1/−1": 0.49}, "binding_eV_with_the_Fermi_level_at_the_window's_ends": [0.07, 0.49]}, "HSE06": {"crystal's_gap": 1.84, "in_the_perfect_crystal": {"+1/0": 1.65}, "window": [0.12, 1.16], "at_the_core": {"+1/−1": 0.8}, "binding_eV_with_the_Fermi_level_at_the_window's_ends": [0.07, 0.78]}}, "by_place": {"about": "r²SCAN's binding at each unlike place that it relaxed, with the charge +1 there and in the perfect crystal.", "columns": ["x from the core's middle (Å)", "y", "the clean site's volume (% over the crystal's)", "nearest atoms", "binding (eV)"], "rows": [[0.9, -5.6, -3.1, "4 As at 1.99–2.06 Å", 0.07], [-6.9, -8.3, 0.0, "4 As at 2.05–2.06 Å", -0.01, "between the dislocations"], [4.6, 0.0, -1.1, "4 As at 2.00–2.07 Å", -0.07], [-0.1, -2.9, -2.0, "4 As at 2.00–2.06 Å", -0.09], [-0.1, -2.9, -1.8, "4 As at 2.00–2.06 Å", -0.1], [0.4, 2.8, 6.0, "4 As at 1.99–2.20 Å", -0.44], [1.7, 0.0, 6.2, "4 As at 2.03–2.10 Å", -0.44], [0.4, 2.8, 6.9, "4 As at 2.00–2.19 Å", -0.45]]}, "structures_in_r²SCAN": {"about": "Of the main states. Atoms are given in Å from the guest, with z along the line, and at the core y normal to {111}. The crystal's nearest neighbours are 2.07 Å apart. A Löwdin charge depends on its basis, and suits only a comparison of the two places.", "clean_core": {"period_ang": 6.77, "in_6.77_ang_of_line": {"rings_of_3_4_5_or_7_atoms": {"5": 3}, "atoms_without_their_four_usual_neighbours": {"As bonded to 1 As and 3 B": 2}}, "shortest_and_longest_bonds_ang": {"B–As": [2.01, 2.19], "As–As": [2.6, 2.6]}, "least_and_greatest_bond_angle_deg": [93, 125]}, "at_the_core": {"ang_from_the_core's_middle": 2.8, "side": "the extra half-plane's (compressed)", "clean_site's_Voronoi_volume_percent_over_the_crystal's": -1.8, "clean_site's_neighbours": {"As": 4}, "electron's_potential_energy_at_the_clean_site_over_the_far_atoms'_eV": -0.14, "nearest_atoms": "4 As at 2.00–2.07 Å", "ang_off_its_site": 0.02, "host_atoms_that_moved_over_0.3_bonds": 2, "Lowdin_charge_e": -0.61, "moment_added_to_the_cell_muB": 0.0, "charge_correction_eV": 0.09, "atoms": ["C 0.00 0.00 0.00", "As -1.90 -0.64 0.11", "As 0.96 -0.66 1.63", "As 0.03 1.96 0.42", "As 0.95 -0.63 -1.73", "B -2.82 0.09 -1.54", "B 2.86 0.10 1.48", "B -1.91 -2.69 0.07", "B 0.98 -2.71 1.64", "B 1.74 2.81 -0.34", "B 0.98 -2.69 -1.72", "B -1.79 2.84 0.30", "B -0.01 -0.01 3.38", "B -2.84 0.09 1.85", "B 0.01 0.03 -3.42", "B 2.86 0.11 -1.87"]}, "in_the_perfect_crystal": {"nearest_atoms": "4 As at 2.05 Å", "ang_off_its_site": 0.0, "host_atoms_that_moved_over_0.3_bonds": 0, "Lowdin_charge_e": -0.61, "moment_added_to_the_cell_muB": 0.0, "charge_correction_eV": 0.09, "atoms": ["C 0.00 0.00 0.00", "As -1.93 -0.68 0.00", "As 0.00 2.05 0.00", "As 0.97 -0.68 1.68", "As 0.97 -0.68 -1.68", "B -0.98 2.74 1.70", "B -2.91 0.01 -1.70", "B -0.98 2.74 -1.70", "B -2.91 0.01 1.70", "B 0.97 -2.76 1.67", "B -1.93 -2.76 0.00", "B 0.97 -2.76 -1.67", "B 2.93 0.01 1.67", "B 2.93 0.01 -1.67", "B 1.96 2.74 0.00", "B -0.01 0.01 3.37", "B -0.01 0.01 -3.37"]}}, "notes_on_the_results": {"doubts": ["Atoms over two bonds from the defect moved by up to 0.8 Å, so the core has shifted or been rebuilt, and the value holds for one defect in each 14 Å of line.", "In r²SCAN the clean cell would itself take up charge at that Fermi level, so the neutral line isn't the true reference there."]}, "run_times": ["r²SCAN relaxation of the host alone in the dipole's cell, with a search for lower electronic states, in our DFT code (576 atoms): 33 s on one H100.", "a search of a defect's sites and shapes, with the learned potential PET-MAD, 2 runs (576 atoms): 211 to 400 s each on 16 vCPUs (AMD EPYC).", "r²SCAN relaxation of the defect in the dipole's cell, with a search for lower electronic states, in our DFT code, 27 runs (576 atoms): 21 to 50 s each on one H100.", "relaxations with a learned potential, and not DFT, 9 runs (576 atoms): 3 to 12 s each on one shared H100.", "r²SCAN relaxation of the host after the guest has left, in the dipole's cell, with a search for lower electronic states, in our DFT code, 4 runs (576 atoms): 20 to 28 s each on one H100.", "HSE06 single point of the defect in the dipole's cell, with a search for lower electronic states, in our DFT code, 4 runs (576 atoms): 36 to 240 s each on one H100.", "HSE06 single point of the host alone in the dipole's cell, with a search for lower electronic states, in our DFT code (576 atoms): 39 s on one H100.", "r²SCAN relaxation of carriers that the clean core traps, in the dipole's cell, with a search for lower electronic states, in our DFT code, 2 runs (576 atoms): 25 to 28 s each on one H100.", "HSE06 single point of carriers that the clean core traps, in the dipole's cell, with a search for lower electronic states, in our DFT code (576 atoms): 38 s on one H100.", "dielectric-dependent r²SCAN hybrid single point of the defect in the dipole's cell, with a search for lower electronic states, in our DFT code (576 atoms): 52 s on one H100.", "dielectric-dependent r²SCAN hybrid single point of the host alone in the dipole's cell, with a search for lower electronic states, in our DFT code (576 atoms): 48 s on one H100.", "r²SCAN relaxation of the host alone in the perfect supercell, with a search for lower electronic states, in our DFT code (576 atoms): 20 s on one H100.", "r²SCAN relaxation of the defect in the perfect supercell, with a search for lower electronic states, in our DFT code, 6 runs (576 atoms): 23 to 52 s each on one H100.", "HSE06 single point of the defect in the perfect supercell, with a search for lower electronic states, in our DFT code, 3 runs (576 atoms): 35 to 54 s each on one H100.", "HSE06 single point of the host alone in the perfect supercell, with a search for lower electronic states, in our DFT code (576 atoms): 38 s on one H100.", "dielectric-dependent r²SCAN hybrid single point of the defect in the perfect supercell, with a search for lower electronic states, in our DFT code (576 atoms): 46 s on one H100.", "dielectric-dependent r²SCAN hybrid single point of the host alone in the perfect supercell, with a search for lower electronic states, in our DFT code (576 atoms): 47 s on one H100."]}